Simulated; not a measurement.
{"series": "Binding of C₂H₄O₇P₂⁴⁻, to give M(II) with 1 × 1-hydroxyethane-1,1-diphosphonate, at a net charge of −2", "what_changes": "the element M", "about": "These values are gathered from the members' own records, and the series may have further members that aren't given here. A pair of members is compared in the methods that have both. The methods disagree on it if two put it in opposite orders, each by more than any stated margin, and it's otherwise too close to tell if one is within that margin. Signs are counted likewise. A percentage is null where the mean size is within the margin. Agreement between methods doesn't show that they're right.", "quantities": [{"quantity": "log₁₀ K of binding, with 12 outer waters", "methods_and_checks": ["Single points in def2-TZVPD and SMD water, with any CCSD(T) in a local approximation (DLPNO) and near its basis limit, on B3LYP-D4's structures and vibrations of the lowest forms that a learned potential proposed, at 25 °C. Any CCSD(T) has ωB97M-V's outer waters. All methods share their arrangements, which scatter by about 6 kJ/mol a solute, so small differences between members may be chance. Against 553 binding constants that were measured, or follow from measured constants, ωB97M-V's values with 12 outer waters were 2.5 powers of ten off on average (50% of their mean size), with a mean error of +1.8. The other methods' average misses were: PBE0-D3(BJ) 3.3, r²SCAN-D4 2.9, CCSD(T) 2.5 (on 131). Between like-charged cases that differ only in the ion or the ligand, the 2741 changes were off by 67% of their measured mean size, and 92% of the 1754 of a power of ten or more had the right sign. Within one oxidation state, the 2708 changes were off by 67% of their measured mean size, and 92% of the 1736 of a power of ten or more had the right sign. The check of ωB97M-V, whose marks were 2 powers of ten, 50% and 85%, was missed."], "members": [{"member": "Mg", "note": "[Mg(H₂O)₆]²⁺ + C₂H₄O₇P₂⁴⁻ ⇌ [Mg(C₂H₄O₇P₂)(H₂O)₄]²⁻ + 2 H₂O.", "ωB97M-V": 10.4, "PBE0-D3(BJ)": 12.6, "r²SCAN-D4": 11.1}, {"member": "Ca", "note": "[Ca(H₂O)₈]²⁺ + C₂H₄O₇P₂⁴⁻ ⇌ [Ca(C₂H₄O₇P₂)(H₂O)₅]²⁻ + 3 H₂O.", "ωB97M-V": 10.1, "PBE0-D3(BJ)": 13.5, "r²SCAN-D4": 10.8}, {"member": "Mn", "note": "[Mn(H₂O)₆]²⁺ + C₂H₄O₇P₂⁴⁻ ⇌ [Mn(C₂H₄O₇P₂)(H₂O)₄]²⁻ + 2 H₂O.", "ωB97M-V": 14.3, "PBE0-D3(BJ)": 15.9, "r²SCAN-D4": 15.4}, {"member": "Fe", "note": "[Fe(H₂O)₆]²⁺ + C₂H₄O₇P₂⁴⁻ ⇌ [Fe(C₂H₄O₇P₂)(H₂O)₄]²⁻ + 2 H₂O.", "ωB97M-V": 15.0, "PBE0-D3(BJ)": 16.7, "r²SCAN-D4": 16.0}, {"member": "Co", "note": "[Co(H₂O)₆]²⁺ + C₂H₄O₇P₂⁴⁻ ⇌ [Co(C₂H₄O₇P₂)(H₂O)₄]²⁻ + 2 H₂O.", "ωB97M-V": 16.0, "PBE0-D3(BJ)": 17.2, "r²SCAN-D4": 16.7}, {"member": "Ni", "note": "[Ni(H₂O)₆]²⁺ + C₂H₄O₇P₂⁴⁻ ⇌ [Ni(C₂H₄O₇P₂)(H₂O)₄]²⁻ + 2 H₂O.", "ωB97M-V": 12.8, "PBE0-D3(BJ)": 14.8, "r²SCAN-D4": 13.5}, {"member": "Cu", "note": "[Cu(H₂O)₆]²⁺ + C₂H₄O₇P₂⁴⁻ ⇌ [Cu(C₂H₅O₇P₂)(OH)(H₂O)₂]²⁻ + 3 H₂O.", "ωB97M-V": 14.6, "PBE0-D3(BJ)": 17.3, "r²SCAN-D4": 16.4}, {"member": "Zn", "note": "[Zn(H₂O)₆]²⁺ + C₂H₄O₇P₂⁴⁻ ⇌ [Zn(C₂H₄O₇P₂)(H₂O)₄]²⁻ + 2 H₂O.", "ωB97M-V": 16.5, "PBE0-D3(BJ)": 16.9, "r²SCAN-D4": 16.7}, {"member": "Sr", "note": "[Sr(H₂O)₉]²⁺ + C₂H₄O₇P₂⁴⁻ ⇌ [Sr(C₂H₄O₇P₂)(H₂O)₅]²⁻ + 4 H₂O.", "ωB97M-V": 9.3, "PBE0-D3(BJ)": 12.5, "r²SCAN-D4": 10.2}, {"member": "Cd", "note": "[Cd(H₂O)₇]²⁺ + C₂H₄O₇P₂⁴⁻ ⇌ [Cd(C₂H₄O₇P₂)(H₂O)₄]²⁻ + 3 H₂O.", "ωB97M-V": 12.8, "PBE0-D3(BJ)": 15.8, "r²SCAN-D4": 13.3}, {"member": "Sn", "note": "[Sn(H₂O)₅]²⁺ + C₂H₄O₇P₂⁴⁻ ⇌ [Sn(C₂H₄O₇P₂)(H₂O)₂]²⁻ + 3 H₂O.", "ωB97M-V": 22.9, "PBE0-D3(BJ)": 23.6, "r²SCAN-D4": 22.4}, {"member": "Ba", "note": "[Ba(H₂O)₉]²⁺ + C₂H₄O₇P₂⁴⁻ ⇌ [Ba(C₂H₄O₇P₂)(H₂O)₄]²⁻ + 5 H₂O.", "ωB97M-V": 4.6, "PBE0-D3(BJ)": 9.1, "r²SCAN-D4": 6.4}, {"member": "Pb", "note": "[Pb(H₂O)₆]²⁺ + C₂H₄O₇P₂⁴⁻ ⇌ [Pb(C₂H₄O₇P₂)(H₂O)]²⁻ + 5 H₂O.", "ωB97M-V": 17.3, "PBE0-D3(BJ)": 18.7, "r²SCAN-D4": 17.9}], "agreement": {"margin": 0.5, "all methods": {"on_each_member's_sign": {"agree": 13, "disagree": 0}, "on_each_pair's_order": {"agree": 67, "disagree": 0, "too_close_to_tell": 11}}, "PBE0-D3(BJ) against ωB97M-V": {"on_each_member's_sign": {"agree": 13, "disagree": 0}, "on_each_pair's_order": {"agree": 67, "disagree": 0, "too_close_to_tell": 11}, "mean_difference": 2.15, "mean_absolute_difference_as_percent_of_the_mean_size": 15.9, "mean_absolute_difference_in_changes_between_members_as_percent_of_their_mean_size": 27.0}, "r²SCAN-D4 against ωB97M-V": {"on_each_member's_sign": {"agree": 13, "disagree": 0}, "on_each_pair's_order": {"agree": 71, "disagree": 0, "too_close_to_tell": 7}, "mean_difference": 0.785, "mean_absolute_difference_as_percent_of_the_mean_size": 6.3, "mean_absolute_difference_in_changes_between_members_as_percent_of_their_mean_size": 13.0}}}, {"quantity": "log₁₀ K of binding, with no outer waters", "methods_and_checks": ["Single points in def2-TZVPD and SMD water, with any CCSD(T) in a local approximation (DLPNO) and near its basis limit, on B3LYP-D4's structures and vibrations of the lowest forms that a learned potential proposed, at 25 °C. Each species' form was chosen by ωB97M-V, allowing for outer waters, and so needn't be its lowest without them, or in another method. Against 553 binding constants that were measured, or follow from measured constants, ωB97M-V's values with no outer waters were 9.3 powers of ten off on average (185% of their mean size), with a mean error of +9.3. The other methods' average misses were: PBE0-D3(BJ) 10.0, r²SCAN-D4 10.1, LC-ωPBE-D3(BJ) 10.4, CCSD(T) 9.1 (on 188). Between like-charged cases that differ only in the ion or the ligand, the 2741 changes were off by 121% of their measured mean size, and 93% of the 1754 of a power of ten or more had the right sign. Within one oxidation state, the 2708 changes were off by 120% of their measured mean size, and 93% of the 1736 of a power of ten or more had the right sign. The check of ωB97M-V, whose marks were 2 powers of ten, 50% and 85%, was missed."], "members": [{"member": "Mg", "note": "[Mg(H₂O)₆]²⁺ + C₂H₄O₇P₂⁴⁻ ⇌ [Mg(C₂H₄O₇P₂)(H₂O)₄]²⁻ + 2 H₂O.", "ωB97M-V": 25.3, "PBE0-D3(BJ)": 27.1, "r²SCAN-D4": 26.5, "LC-ωPBE-D3(BJ)": 26.7}, {"member": "Ca", "note": "[Ca(H₂O)₉]²⁺ + C₂H₄O₇P₂⁴⁻ ⇌ [Ca(C₂H₄O₇P₂)(H₂O)₅]²⁻ + 4 H₂O.", "ωB97M-V": 23.9, "PBE0-D3(BJ)": 27.6, "r²SCAN-D4": 25.4, "LC-ωPBE-D3(BJ)": 27.1}, {"member": "Mn", "note": "[Mn(H₂O)₆]²⁺ + C₂H₄O₇P₂⁴⁻ ⇌ [Mn(C₂H₄O₇P₂)(H₂O)₄]²⁻ + 2 H₂O.", "ωB97M-V": 27.4, "PBE0-D3(BJ)": 29.2, "r²SCAN-D4": 29.2, "LC-ωPBE-D3(BJ)": 28.7}, {"member": "Fe", "note": "[Fe(H₂O)₆]²⁺ + C₂H₄O₇P₂⁴⁻ ⇌ [Fe(C₂H₄O₇P₂)(H₂O)₄]²⁻ + 2 H₂O.", "ωB97M-V": 28.1, "PBE0-D3(BJ)": 30.0, "r²SCAN-D4": 30.1, "LC-ωPBE-D3(BJ)": 29.5}, {"member": "Co", "note": "[Co(H₂O)₆]²⁺ + C₂H₄O₇P₂⁴⁻ ⇌ [Co(C₂H₄O₇P₂)(H₂O)₄]²⁻ + 2 H₂O.", "ωB97M-V": 28.4, "PBE0-D3(BJ)": 30.1, "r²SCAN-D4": 30.4, "LC-ωPBE-D3(BJ)": 29.7}, {"member": "Ni", "note": "[Ni(H₂O)₆]²⁺ + C₂H₄O₇P₂⁴⁻ ⇌ [Ni(C₂H₄O₇P₂)(H₂O)₄]²⁻ + 2 H₂O.", "ωB97M-V": 29.6, "PBE0-D3(BJ)": 31.2, "r²SCAN-D4": 31.6, "LC-ωPBE-D3(BJ)": 30.8}, {"member": "Cu", "note": "[Cu(H₂O)₆]²⁺ + C₂H₄O₇P₂⁴⁻ ⇌ [Cu(C₂H₅O₇P₂)(OH)(H₂O)₂]²⁻ + 3 H₂O.", "ωB97M-V": 33.9, "PBE0-D3(BJ)": 36.5, "r²SCAN-D4": 36.7, "LC-ωPBE-D3(BJ)": 37.0}, {"member": "Zn", "note": "[Zn(H₂O)₆]²⁺ + C₂H₄O₇P₂⁴⁻ ⇌ [Zn(C₂H₄O₇P₂)(H₂O)₃]²⁻ + 3 H₂O.", "ωB97M-V": 27.8, "PBE0-D3(BJ)": 30.3, "r²SCAN-D4": 29.1, "LC-ωPBE-D3(BJ)": 30.2}, {"member": "Sr", "note": "[Sr(H₂O)₉]²⁺ + C₂H₄O₇P₂⁴⁻ ⇌ [Sr(C₂H₄O₇P₂)(H₂O)₅]²⁻ + 4 H₂O.", "ωB97M-V": 18.6, "PBE0-D3(BJ)": 20.4, "r²SCAN-D4": 18.7, "LC-ωPBE-D3(BJ)": 20.8}, {"member": "Cd", "note": "[Cd(H₂O)₇]²⁺ + C₂H₄O₇P₂⁴⁻ ⇌ [Cd(C₂H₄O₇P₂)(H₂O)₄]²⁻ + 3 H₂O.", "ωB97M-V": 26.4, "PBE0-D3(BJ)": 29.2, "r²SCAN-D4": 27.9, "LC-ωPBE-D3(BJ)": 28.7}, {"member": "Sn", "note": "[Sn(H₂O)₅]²⁺ + C₂H₄O₇P₂⁴⁻ ⇌ [Sn(C₂H₄O₇P₂)(H₂O)₂]²⁻ + 3 H₂O.", "ωB97M-V": 40.5, "PBE0-D3(BJ)": 42.6, "r²SCAN-D4": 41.8, "LC-ωPBE-D3(BJ)": 43.1}, {"member": "Ba", "note": "[Ba(H₂O)₉]²⁺ + C₂H₄O₇P₂⁴⁻ ⇌ [Ba(C₂H₄O₇P₂)(H₂O)₄]²⁻ + 5 H₂O.", "ωB97M-V": 17.7, "PBE0-D3(BJ)": 19.7, "r²SCAN-D4": 17.9, "LC-ωPBE-D3(BJ)": 19.8}, {"member": "Pb", "note": "[Pb(H₂O)₆]²⁺ + C₂H₄O₇P₂⁴⁻ ⇌ [Pb(C₂H₄O₇P₂)(H₂O)]²⁻ + 5 H₂O.", "ωB97M-V": 33.2, "PBE0-D3(BJ)": 34.8, "r²SCAN-D4": 33.5, "LC-ωPBE-D3(BJ)": 35.6}], "agreement": {"margin": 0.5, "all methods": {"on_each_member's_sign": {"agree": 13, "disagree": 0}, "on_each_pair's_order": {"agree": 72, "disagree": 1, "too_close_to_tell": 5}}, "PBE0-D3(BJ) against ωB97M-V": {"on_each_member's_sign": {"agree": 13, "disagree": 0}, "on_each_pair's_order": {"agree": 72, "disagree": 0, "too_close_to_tell": 6}, "mean_difference": 2.15, "mean_absolute_difference_as_percent_of_the_mean_size": 7.7, "mean_absolute_difference_in_changes_between_members_as_percent_of_their_mean_size": 9.4}, "r²SCAN-D4 against ωB97M-V": {"on_each_member's_sign": {"agree": 13, "disagree": 0}, "on_each_pair's_order": {"agree": 75, "disagree": 0, "too_close_to_tell": 3}, "mean_difference": 1.38, "mean_absolute_difference_as_percent_of_the_mean_size": 5.0, "mean_absolute_difference_in_changes_between_members_as_percent_of_their_mean_size": 13.3}, "LC-ωPBE-D3(BJ) against ωB97M-V": {"on_each_member's_sign": {"agree": 13, "disagree": 0}, "on_each_pair's_order": {"agree": 72, "disagree": 0, "too_close_to_tell": 6}, "mean_difference": 2.07, "mean_absolute_difference_as_percent_of_the_mean_size": 7.5, "mean_absolute_difference_in_changes_between_members_as_percent_of_their_mean_size": 11.7}}}, {"quantity": "the product's shortest bond from the centre to that ligand, in Å", "methods_and_checks": ["B3LYP-D4 in C-PCM water, with no outer waters. Each species' form was chosen by ωB97M-V, allowing for outer waters, and so needn't be its lowest without them, or in another method."], "members": [{"member": "Mg", "note": "In [Mg(C₂H₄O₇P₂)(H₂O)₄]²⁻.", "B3LYP-D4": 2.032}, {"member": "Ca", "note": "In [Ca(C₂H₄O₇P₂)(H₂O)₅]²⁻.", "B3LYP-D4": 2.361}, {"member": "Mn", "note": "In [Mn(C₂H₄O₇P₂)(H₂O)₄]²⁻.", "B3LYP-D4": 2.12}, {"member": "Fe", "note": "In [Fe(C₂H₄O₇P₂)(H₂O)₄]²⁻.", "B3LYP-D4": 2.012}, {"member": "Co", "note": "In [Co(C₂H₄O₇P₂)(H₂O)₄]²⁻.", "B3LYP-D4": 2.049}, {"member": "Ni", "note": "In [Ni(C₂H₄O₇P₂)(H₂O)₄]²⁻.", "B3LYP-D4": 2.038}, {"member": "Cu", "note": "In [Cu(C₂H₅O₇P₂)(OH)(H₂O)₂]²⁻.", "B3LYP-D4": 1.959}, {"member": "Zn", "note": "In [Zn(C₂H₄O₇P₂)(H₂O)₃]²⁻.", "B3LYP-D4": 1.993}, {"member": "Sr", "note": "In [Sr(C₂H₄O₇P₂)(H₂O)₅]²⁻.", "B3LYP-D4": 2.467}, {"member": "Cd", "note": "In [Cd(C₂H₄O₇P₂)(H₂O)₄]²⁻.", "B3LYP-D4": 2.241}, {"member": "Sn", "note": "In [Sn(C₂H₄O₇P₂)(H₂O)₂]²⁻.", "B3LYP-D4": 2.135}, {"member": "Ba", "note": "In [Ba(C₂H₄O₇P₂)(H₂O)₄]²⁻.", "B3LYP-D4": 2.636}, {"member": "Pb", "note": "In [Pb(C₂H₄O₇P₂)(H₂O)]²⁻.", "B3LYP-D4": 2.321}]}]}